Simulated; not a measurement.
{"formula": "Gd4GaSbS9", "space_group": "Aea2", "property": "relaxed structure and ground state", "method": {"name": "revPBE", "program": "dft", "in_general": "The crystal is relaxed with density functional theory in a plane-wave PAW code, using revPBE, a GGA functional, with spin. DFT starts from a learned potential's guess (PET-MAD or PET-OMat) where that lies near the starting structure, and from the starting structure too where the guess goes far. A few collinear magnetic orders are tried wherever a moment survives, and the relaxation keeps the starting symmetry unless such an order lowers it. All this is at 0 K, for perfectly ordered crystals, without zero-point energy, spin–orbit coupling, a Hubbard U or long-range dispersion forces."}, "caution": "Some of these results are doubtful; see the notes after them.", "values": {"volume_Å3_per_atom": 23.47, "density_g_per_cm3": 5.23, "formation_energy_eV_per_atom": -1.495, "band_gap_eV": 1.46, "least_direct_gap_eV": 1.46, "magnetic_order": "antiferromagnetic", "net_spin_moment_μB_per_formula_unit": 0.0, "largest_atomic_spin_moment_μB": 6.9}, "structure": {"cell": {"a": 13.744, "b": 14.142, "c": 14.491}, "sites": [["Gd", "8b", 0.098, 0.171, 0], ["Gd", "8b", 0.1053, 0.11, 0.4543], ["Gd", "8b", 0.1877, 0.1646, 0.7196], ["Gd", "8b", 0.1905, 0.3899, 0.4924], ["Ga", "8b", 0.09, 0.394, 0.2286], ["Sb", "8b", 0.1136, 0.4198, 0.7688], ["S", "4a", 0, 0, 0.0054], ["S", "4a", 0, 0, 0.6379], ["S", "8b", 0.0152, 0.1928, 0.819], ["S", "8b", 0.0716, 0.2549, 0.5746], ["S", "8b", 0.0826, 0.0923, 0.2604], ["S", "8b", 0.099, 0.4098, 0.9392], ["S", "8b", 0.1878, 0.3004, 0.134], ["S", "8b", 0.198, 0.4843, 0.316], ["S", "8b", 0.246, 0.2315, 0.3883], ["S", "8b", 0.2454, 0.0584, 0.0711]], "relaxed_in": "revPBE", "starting_structure": "a measured one from the Crystallography Open Database", "before_relaxation": {"space_group": "Aea2", "cell": {"a": 13.573, "b": 13.896, "c": 14.098}, "sites": [["Gd", "8b", 0.101, 0.172, 0], ["Gd", "8b", 0.1039, 0.1115, 0.4466], ["Gd", "8b", 0.1817, 0.1657, 0.7164], ["Gd", "8b", 0.1859, 0.3907, 0.4893], ["Ga", "8b", 0.0923, 0.3948, 0.2267], ["Sb", "8b", 0.1127, 0.4204, 0.7597], ["S", "4a", 0, 0, 0.0077], ["S", "4a", 0, 0, 0.6365], ["S", "8b", 0.0072, 0.1948, 0.8212], ["S", "8b", 0.0677, 0.253, 0.5746], ["S", "8b", 0.0815, 0.0936, 0.2481], ["S", "8b", 0.0994, 0.41, 0.9325], ["S", "8b", 0.19, 0.3021, 0.1313], ["S", "8b", 0.1973, 0.4885, 0.314], ["S", "8b", 0.2459, 0.2342, 0.3832], ["S", "8b", 0.249, 0.0572, 0.0691]]}}, "measured": ["Measured at an unlisted temperature: a = 13.573 Å, b = 13.896 Å and c = 14.098 Å (Chen et al., Journal of the American Chemical Society, 2011; COD 4105841). The relaxed volume is 5.9% larger. In the measured cell, the relaxed fractional coordinates put every atom within 0.14 Å of its measured place."], "notes_on_the_results": {"notes": ["Relaxed Gd₄GaSbS₉: space group Aea2, 60 atoms in the primitive cell, 23.47 Å³ per atom, 5.23 g/cm³", "Neighbours: Gd1 has 7 S (6 at 2.77 to 2.94 and 1 at 3.49 Å) [2 more S at 3.94 to 4.00 Å]. Gd2 has 7 S (6 at 2.73 to 2.84 and 1 at 3.40 Å) [2 more S at 3.79 to 3.80 Å]. Gd3 has 8 S (6 at 2.78 to 2.93 and 2 at 3.37 to 3.67 Å). Gd4 has 7 S at 2.75 to 3.05 Å. Ga has 4 S (1 at 2.31, 2 at 2.33 and 1 at 2.35 Å) [GaS₄ tetrahedron, angles 105 to 113°]. Sb has 4 S (2 at 2.48, 1 at 2.70 and 1 at 2.83 Å) [SbS₄, all to one side, with angles of 81 to 161°]. S1 has 4 Gd (2 at 2.77 and 2 at 3.05 Å). S2 has 2 Ga at 2.35 Å (112° apart) and 4 Gd (2 at 3.40 and 2 at 3.67 Å). S3 has 1 Ga at 2.31 Å and 2 Gd at 2.80 and 2.88 Å. S4 and S9 have 4 Gd at 2.73 to 2.93 Å. S5 has 2 Sb at 2.48 and 2.70 Å and 2 Gd at 2.84 and 3.37 Å. S6 has 1 Sb at 2.48 Å and 4 Gd (3 at 2.83 to 3.01 and 1 at 3.49 Å). S7 has 1 Ga at 2.33 Å and 3 Gd (1 at 2.86, 1 at 2.93 and 1 at 2.94 Å). S8 has 1 Ga at 2.33 Å, 1 Sb at 2.83 Å and 2 Gd at 2.89 and 2.91 Å. S10 has 4 Gd at 2.75 to 2.78 Å. The shortest Gd–Sb distance is 3.80 Å, Sb–Sb 3.86 Å, Ga–Ga 3.89 Å and Gd–Ga 3.91 Å.", "Formation energy: −1.495 eV per atom, from ferromagnetic hcp Gd (space group P6_3/mmc), α-Ga (space group Cmce), rhombohedral Sb (space group R-3m) and orthorhombic S₈ (space group Fddd).", "Magnetism: undecided, since the lowest states are too close to rank with confidence. One has a net moment of 3.5 μB per formula unit, and the results here are for another, which is antiferromagnetic, with no net moment. Spins are parallel out to 4.06 Å, and opposed in all of the Gd2–Gd3 pairs at 4.08 Å and in all of the Gd2–Gd4 pairs at 4.16 Å. The spins form alternating (100) layers, 1.2 to 2.8 Å apart. The pairs that S bridges at over 140° are Gd–S–Gd at 5.35 to 6.95 Å (142 to 173°), all opposed; Gd–S–Gd at 5.54 Å (146 to 177°), 1/3 opposed; and Gd–S–Gd at 5.56 to 6.79 Å (147 to 161°), all parallel. The moments within atomic spheres, whose radii are about 0.4 of each atom's shortest bond and so grow with it, are Gd1 ±6.90, Gd2 ±6.89, Gd3 ±6.89, Gd4 ±6.89 μB.", "This is the lowest state found from 63 collinear starts. On the structure relaxed from parallel spins, rougher runs with fewer k-points give the states these energies in meV per Gd, by the share of pairs that are opposed: all of Gd1–Gd4 at 4.06 Å, all of Gd2–Gd3 at 4.08 Å, none of Gd1–Gd2 at 4.22 Å, half of Gd3–Gd4 at 5.35 Å, all of Gd1–Gd1 at 5.54 Å and all of Gd2–Gd4 at 5.73 Å, −2.9; none of Gd1–Gd4 at 4.06 Å, all of Gd2–Gd3 at 4.08 Å, half of Gd1–Gd2 at 4.22 Å, half of Gd3–Gd4 at 5.35 Å, all of Gd1–Gd1 at 5.54 Å and none of Gd2–Gd4 at 5.73 Å, −2.8; all of Gd1–Gd4 at 4.06 Å, all of Gd2–Gd3 at 4.08 Å, half of Gd1–Gd2 at 4.22 Å, half of Gd3–Gd4 at 5.35 Å, all of Gd1–Gd1 at 5.54 Å and none of Gd2–Gd4 at 5.73 Å, −2.8; this order (none of Gd1–Gd4 at 4.06 Å, all of Gd2–Gd3 at 4.08 Å, all of Gd1–Gd2 at 4.22 Å, all of Gd3–Gd4 at 5.35 Å, all of Gd1–Gd1 at 5.54 Å and all of Gd2–Gd4 at 5.73 Å), −2.8; parallel, 0. With the full k-points, and relaxed only where that promised a gain, this state lies 2.7 meV per Gd below parallel spins. Relaxing this order promised next to no gain, so its structure is the one to which the parallel start relaxed. The order that is lowest in the list has no final run to set against this one, so the pattern of the opposed spins is in doubt. The list leaves out further states, from −2.8 up.", "Band gap (revPBE): 1.46 eV, direct, at a point near k = (0.34, 0, 0.19). The conduction bands are as low at Γ, to within 0.01 eV. Here k is in the reciprocal axes of the conventional cell."], "on_the_method": {"caveats": ["Relaxing this order promised next to no gain, so its structure is the one to which the parallel start relaxed. The order that is lowest in the list has no final run to set against this one, so the pattern of the opposed spins is in doubt."]}}, "run_times": {"this_calculation": ["The learned potential PET-OMat, first guess at the structure, which DFT may not use (60 atoms): 10 s on 4 vCPUs (Intel Xeon).", "revPBE single point, 42 runs (spin-polarised): from 13 s (60 atoms, 4 k-points, light settings) to 78 s (60 atoms, 32 k-points) on 16 vCPUs, summing to 19 min.", "revPBE single point, 25 runs (60 atoms, 4 k-points, spin-polarised, light settings): 30 to 84 s each on 4 vCPUs, summing to 19 min.", "revPBE relaxation (60 atoms, 8 k-points, spin-polarised, 7 steps): 2.0 min on 16 vCPUs (AMD EPYC).", "revPBE single point with band energies, 3 runs (60 atoms, 32 k-points, spin-polarised): from 3.3 min (bands at 29 k-points) to 3.7 min (bands at 45 k-points) on 16 vCPUs (AMD EPYC), summing to 10 min.", "Together these used 9.6 vCPU-hours."]}}